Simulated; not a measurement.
{"property": "hyperfine couplings of a paramagnetic defect, as ESR and ENDOR would see them", "host": "Hf₀.₅Zr₀.₅O₂ in hafnia's polar orthorhombic form, with Hf and Zr in alternate (001) planes", "formula": "HfZrO4", "defect": "Si on a site of Hf next to an interstitial O", "symbol": "Si_Hf–O_i", "charge": 1, "spin_S": "1/2", "method": "Every coupling is calculated by DFT, and not measured, in the plane-wave PAW program VASP 6.6.1 (a patched build), with the tensors as in Szász, Hornos, Marsman and Gali (Phys. Rev. B 88, 075202). Each is under its method's name: the screened hybrid HSE06; DD-PBE0, an unscreened hybrid with a share of 1/ε∞ = 0.205 of exact exchange (with ε∞ from r²SCAN in our DFT code); the meta-GGA r²SCAN; or the GGA PBEsol. With less exact exchange a trapped carrier tends to spread further. The cell has 144 sites, on r²SCAN's lattice from our DFT code, with the Γ point alone, a cutoff of 400 eV and the PAW files Hf_sv, O, Si_GW and Zr_sv_GW. The starting structure and the spin came from an earlier search over sites, shapes and spins, in r²SCAN and HSE06 in our DFT code. HSE06 relaxed it at that spin, aiming at forces under 0.05 eV/Å. Each method was then made self-consistent at that one structure and spin, from HSE06's orbitals. The contact term includes VASP's perturbative term for the core's polarisation at O, which VASP finds with a GGA's potential in every method. It leaves out the frozen core's polarisation at Hf, Si and Zr. No quadrupole coupling is given for Hf, as the field gradient there depends too much on the PAW file or on spin–orbit coupling. The calculation is scalar-relativistic, with no spin–orbit coupling, and so has no g shift and no orbital term. It has no vibrations either. Nuclear spins, moments and abundances are from EasySpin's table, after Stone (IAEA INDC(NDS)-0658 and 0650).", "lab_check": "For nuclei other than transition-metal guests' own, the method passed its check against 73 measured couplings of 45 centres: HSE06's median error in a coupling's size was 7%, with 65 within 30%. DD-PBE0's was 7%, r²SCAN's 10% and PBEsol's 19%. HSE06's median error in 16 measured quadrupole couplings' sizes was 8%, and 58 of 71 centres had the point group of their source's model. Signs weren't checked, and many of the measured values were read from abstracts or from others' tables. Another 8 measured centres have no finished calculation.", "known_error": "In tests in HSE06 on a few centres, the largest coupling of the atom with the most spin changed by up to 7% in a cell twice as large (5 centres, in SiC, AlN, Si₃N₄ and HfO₂), by up to 3% with a higher cutoff and finer grids (9 centres), and by under 1% when relaxed further (10). In the first two of those tests, weaker couplings changed by up to 11% and 6%. All of those were at the Γ point. For five more centres in smaller cells of InGaZnO₄, In₂O₃ and ZnO, three of them at a mean-value point, the higher cutoff and finer grids changed none by over 4%. In narrower gaps the spin reaches further, and the errors are larger: for Se⁺ in Si, in PBEsol, 512 sites on a mesh changed the nearest Si's coupling by about 20%, and a weaker one by over a factor of two. Each PAW file was tested on a few small radicals or free ions, against all-electron X2C in PySCF in the same functional, with the coupling's operator by our own code. Each isotope below has VASP's error in a for the worst test with s-like spin, and for the worst with pure p or d spin, whose a comes from polarisation alone, where there was such a test. Those errors are percentages of the all-electron HSE06 value, and a positive one lies on the side away from zero. With p or d spin, much of r²SCAN's and PBEsol's difference from HSE06 in a is this error in the core's treatment, so b and the atoms' spins compare the functionals more fairly. The field gradients weren't tested in that way. Quadrupole couplings of B, Zn, Ga, Ge and In may be somewhat off. Searching 61 defects again, with three times the random moves, found a lower state at 7 of their 183 stable charges (4%).", "definitions": "Couplings are for H = S·A·I, with the state's whole spin S, and include the sign of the isotope's magnetic moment. The isotropic part a is the contact term. The axial part b is half of the dipolar principal value of largest size, so an axial tensor has a + 2b along its axis and a − b across it. At g = 2, 28.0 MHz splits a line by 1 mT. Vzz is the electric field gradient's principal value of largest size, and η is |Vxx − Vyy|/|Vzz|. In the methods other than HSE06, b and Vzz are from the principal values whose axes lie nearest to HSE06's. An atom's spin is the net spin, in electrons, of all the space that is nearer to it than to any other atom, so a vacancy's is shared among its neighbours. The parts by angular momentum are those within its PAW sphere, which misses much of a diffuse orbital and can take in some of a neighbour's. Places are in Å from the defect's middle. They and the axes are in the Cartesian frame of the primitive cell below. A small v is a vacancy.", "notes": ["In the search this charge was never the lowest, at any Fermi level in the gap, so it would be seen only out of equilibrium, as after light or irradiation.", "A small a of Zr is rough, and wasn't used in finding the point group. The couplings were calculated with VASP's fine grid doubled. "], "structure_in_HSE06": {"in_words": "One O lies between the sites, with 1 O at 1.31 Å and 1 Si at 1.83 Å. One Si lies 0.64 Å from a 7-fold site of Hf, with 6 O at 1.73 to 1.88 Å. Those two atoms are 1.83 Å apart.", "atoms_as_element_x_y_z_spin": ["O -0.57 -0.44 -0.56 0.56", "Si 0.57 0.44 0.56 -0.01", "O -0.63 -1.73 -0.37 0.31", "O 1.55 1.50 1.51 0.00", "O 0.63 -0.70 1.91 0.00", "O -0.87 1.29 1.21 0.02", "O 1.00 1.50 -0.85 0.01", "O 1.83 -0.67 -0.29 0.03", "O -1.77 1.52 -1.27 0.01", "O -3.35 -0.88 -0.54 0.00", "O 0.65 -0.86 -3.05 0.01", "Zr -0.20 -2.61 -2.47 0.00", "Zr -2.87 0.20 -2.34 0.00"]}, "spin_on_all_atoms_by_element": {"HSE06": {"Hf": 0.01, "O": 1.0, "Si": -0.01, "Zr": 0.0}, "DD-PBE0": {"Hf": 0.01, "O": 1.0, "Si": -0.01, "Zr": 0.0}, "r²SCAN": {"Hf": 0.01, "O": 1.0, "Si": -0.01, "Zr": 0.0}, "PBEsol": {"Hf": 0.01, "O": 0.99, "Si": 0.0, "Zr": 0.0}}, "isotopes": {"¹⁷O": {"I": "5/2", "γ/2π_MHz/T": -5.774, "Q_barn": -0.0256, "natural_abundance_percent": 0.038, "tests_on_radicals": {"with s-like spin": {"all_electron_a_in_HSE06_MHz": -275, "VASP's_error_percent": {"HSE06": 3, "r²SCAN": 15, "PBEsol": 6}}, "with pure p spin": {"all_electron_a_in_HSE06_MHz": -58.8, "VASP's_error_percent": {"HSE06": 5, "r²SCAN": 69, "PBEsol": 19}}, "VASP's_error_in_b_in_HSE06_percent": 2}}, "²⁹Si": {"I": "1/2", "γ/2π_MHz/T": -8.465, "natural_abundance_percent": 4.6832, "tests_on_radicals": {"with s-like spin": {"all_electron_a_in_HSE06_MHz": -416, "VASP's_error_percent": {"HSE06": 1, "r²SCAN": -5, "PBEsol": 2}}, "with pure p spin": {"all_electron_a_in_HSE06_MHz": -145, "VASP's_error_percent": {"HSE06": 3, "r²SCAN": -15, "PBEsol": 8}}, "VASP's_error_in_b_in_HSE06_percent": -1}}, "¹⁷⁷Hf": {"I": "7/2", "γ/2π_MHz/T": 1.728, "Q_barn": 3.37, "natural_abundance_percent": 18.6, "tests_on_radicals": {"with pure d spin": "none", "with s-like spin": {"all_electron_a_in_HSE06_MHz": 511, "VASP's_error_percent": {"HSE06": 10, "r²SCAN": 10, "PBEsol": 12}}, "VASP's_error_in_b_in_HSE06_percent": -7}}, "⁹¹Zr": {"I": "5/2", "γ/2π_MHz/T": -3.975, "Q_barn": -0.176, "natural_abundance_percent": 11.22, "tests_on_radicals": {"with pure d spin": {"all_electron_a_in_HSE06_MHz": 241, "VASP's_error_percent": {"HSE06": 16, "r²SCAN": 58}}, "with s-like spin": {"all_electron_a_in_HSE06_MHz": -255, "VASP's_error_percent": {"HSE06": -12, "r²SCAN": -9, "PBEsol": -10}}, "VASP's_error_in_b_in_HSE06_percent": 0}}}, "about_the_shells": "No symmetry was imposed on the runs. The approximate point group has those of the crystal's operations that keep the nearby atoms within 0.07 Å (0.2 Å in a flexible network, if its bonds match), and the main spins and their couplings within 15%, in HSE06 or on a mesh if one was run. Spins and tensors are averaged over it, since the supercell and its k-point often have less symmetry than the defect. Where they split like nuclei by more than that, the group found is too low. A shell is the nuclei of one element that lie about as far from the defect's middle and whose principal values match within about 5% of the largest, by symmetry or by chance. Its values are their mean, and its place, neighbours and axis are those of one of them. Only the defect's own atoms, those with the most spin and the most strongly coupled are given, and none that lies nearly as close to the defect's image in the next cell. The values are for one frozen structure, whose spin can be gathered on fewer atoms than ESR finds. A real centre that hops or tunnels between like distortions shows their average, and one on another of the host's sites may differ.", "approximate_point_group": "C1", "shells": [{"nucleus": "¹⁷O", "count": 1, "role": "the defect's own and the one with the most spin in HSE06", "place_Å": "-0.57 -0.44 -0.56", "neighbours": "1 O at 1.31 Å and 1 Si at 1.83 Å", "spin_on_each_atom": {"HSE06": 0.563, "DD-PBE0": 0.55, "r²SCAN": 0.516, "PBEsol": 0.465}, "spin_in_its_sphere_in_HSE06": {"s": 0.01, "p": 0.485}, "isotropic_a_MHz": {"HSE06": -53.0, "DD-PBE0": -47.2, "r²SCAN": -75.8, "PBEsol": -25.1}, "core's_part_of_a_in_HSE06_MHz": 84.8, "axial_b_MHz": {"HSE06": -101, "DD-PBE0": -98.9, "r²SCAN": -93.5, "PBEsol": -82.0}, "principal_values_in_HSE06_MHz": [-256, 49.8, 46.6], "axis_of_b_in_HSE06": "0.86 -0.17 -0.49", "quadrupole_coupling_eQVzz/h_MHz": {"HSE06": 12.9, "DD-PBE0": 12.7, "r²SCAN": 12.3, "PBEsol": 11.2}, "η_in_HSE06": 0.88}, {"nucleus": "²⁹Si", "count": 1, "role": "the defect's own", "place_Å": "0.57 0.44 0.56", "from_the_nearest_atom_with_the_most_spin_Å": 1.83, "neighbours": "6 O at 1.73 to 1.88 Å", "spin_on_each_atom": {"HSE06": -0.006, "DD-PBE0": -0.006, "r²SCAN": -0.007, "PBEsol": -0.004}, "spin_in_its_sphere_in_HSE06": {"s": -0.002, "p": -0.004, "d": -0.001}, "isotropic_a_MHz": {"HSE06": 15.6, "DD-PBE0": 15.2, "r²SCAN": 17.3, "PBEsol": 14.2}, "axial_b_MHz": {"HSE06": -0.61, "DD-PBE0": -0.64, "r²SCAN": -0.43, "PBEsol": -0.58}, "principal_values_in_HSE06_MHz": [16.4, 16.0, 14.4], "axis_of_b_in_HSE06": "0.68 0.47 0.56"}, {"nucleus": "¹⁷O", "count": 1, "place_Å": "-0.63 -1.73 -0.37", "from_the_nearest_atom_with_the_most_spin_Å": 1.31, "neighbours": "1 O at 1.31 Å, 1 Hf at 2.28 Å and 1 Zr at 2.31 Å", "spin_on_each_atom": {"HSE06": 0.315, "DD-PBE0": 0.314, "r²SCAN": 0.299, "PBEsol": 0.285}, "spin_in_its_sphere_in_HSE06": {"s": 0.005, "p": 0.258}, "isotropic_a_MHz": {"HSE06": -26.6, "DD-PBE0": -23.5, "r²SCAN": -39.2, "PBEsol": -11.9}, "core's_part_of_a_in_HSE06_MHz": 45.6, "axial_b_MHz": {"HSE06": -57.7, "DD-PBE0": -57.1, "r²SCAN": -54.3, "PBEsol": -49.2}, "principal_values_in_HSE06_MHz": [-142, 33.1, 29.0], "axis_of_b_in_HSE06": "0.87 -0.18 -0.45", "quadrupole_coupling_eQVzz/h_MHz": {"HSE06": -15.3, "DD-PBE0": -15.1, "r²SCAN": -15.2, "PBEsol": -14.4}, "η_in_HSE06": 0.85}, {"nucleus": "¹⁷⁷Hf", "count": 1, "place_Å": "-2.64 -2.61 0.23", "from_the_nearest_atom_with_the_most_spin_Å": 3.1, "neighbours": "7 O at 2.02 to 2.28 Å", "spin_on_each_atom": {"HSE06": 0.009, "DD-PBE0": 0.009, "r²SCAN": 0.009, "PBEsol": 0.011}, "spin_in_its_sphere_in_HSE06": {"p": 0.002, "d": 0.005}, "isotropic_a_MHz": {"HSE06": 13.3, "DD-PBE0": 13.0, "r²SCAN": 11.9, "PBEsol": 11.0}, "axial_b_MHz": {"HSE06": 4.53, "DD-PBE0": 4.64, "r²SCAN": 4.54, "PBEsol": 4.86}, "principal_values_in_HSE06_MHz": [22.4, 8.88, 8.73], "axis_of_b_in_HSE06": "0.83 0.47 -0.30"}, {"nucleus": "¹⁷O", "count": 1, "place_Å": "1.15 -3.46 -1.09", "from_the_nearest_atom_with_the_most_spin_Å": 3.51, "neighbours": "2 Zr at 2.11 to 2.29 Å and 2 Hf at 2.16 to 2.27 Å", "spin_on_each_atom": {"HSE06": 0.024, "DD-PBE0": 0.027, "r²SCAN": 0.035, "PBEsol": 0.044}, "spin_in_its_sphere_in_HSE06": {"s": 0.001, "p": 0.022}, "isotropic_a_MHz": {"HSE06": -6.97, "DD-PBE0": -6.96, "r²SCAN": -9.49, "PBEsol": -6.92}, "core's_part_of_a_in_HSE06_MHz": 3.55, "axial_b_MHz": {"HSE06": -4.44, "DD-PBE0": -4.8, "r²SCAN": -6.19, "PBEsol": -7.23}, "principal_values_in_HSE06_MHz": [-15.8, -2.54, -2.51], "axis_of_b_in_HSE06": "-0.54 0.75 0.37", "quadrupole_coupling_eQVzz/h_MHz": {"HSE06": -1.45, "DD-PBE0": -1.44, "r²SCAN": -1.46, "PBEsol": -1.34}, "η_in_HSE06": 0.41}, {"nucleus": "¹⁷O", "count": 1, "place_Å": "1.83 -0.67 -0.29", "from_the_nearest_atom_with_the_most_spin_Å": 2.43, "neighbours": "1 Si at 1.88 Å, 1 Hf at 2.09 Å and 1 Zr at 2.19 Å", "spin_on_each_atom": {"HSE06": 0.026, "DD-PBE0": 0.029, "r²SCAN": 0.038, "PBEsol": 0.046}, "spin_in_its_sphere_in_HSE06": {"p": 0.023}, "isotropic_a_MHz": {"HSE06": -1.94, "DD-PBE0": -1.85, "r²SCAN": -4.06, "PBEsol": -1.75}, "core's_part_of_a_in_HSE06_MHz": 3.87, "axial_b_MHz": {"HSE06": -5.07, "DD-PBE0": -5.38, "r²SCAN": -6.78, "PBEsol": -7.55}, "principal_values_in_HSE06_MHz": [-12.1, 3.23, 3.03], "axis_of_b_in_HSE06": "0.95 -0.15 0.26", "quadrupole_coupling_eQVzz/h_MHz": {"HSE06": -3.5, "DD-PBE0": -3.44, "r²SCAN": -3.29, "PBEsol": -3.06}, "η_in_HSE06": 0.7}, {"nucleus": "¹⁷O", "count": 1, "place_Å": "-0.87 1.29 1.21", "from_the_nearest_atom_with_the_most_spin_Å": 2.49, "neighbours": "1 Si at 1.80 Å, 2 Zr at 2.12 to 2.79 Å and 1 Hf at 2.31 Å", "spin_on_each_atom": {"HSE06": 0.017, "DD-PBE0": 0.017, "r²SCAN": 0.021, "PBEsol": 0.022}, "spin_in_its_sphere_in_HSE06": {"s": 0.001, "p": 0.015}, "isotropic_a_MHz": {"HSE06": -4.6, "DD-PBE0": -4.38, "r²SCAN": -4.96, "PBEsol": -3.12}, "core's_part_of_a_in_HSE06_MHz": 2.38, "axial_b_MHz": {"HSE06": -3.23, "DD-PBE0": -3.32, "r²SCAN": -3.84, "PBEsol": -3.77}, "principal_values_in_HSE06_MHz": [-11.1, -1.46, -1.28], "axis_of_b_in_HSE06": "0.18 0.84 0.52", "quadrupole_coupling_eQVzz/h_MHz": {"HSE06": -3.28, "DD-PBE0": -3.22, "r²SCAN": -3.04, "PBEsol": -2.87}, "η_in_HSE06": 0.08}, {"nucleus": "⁹¹Zr", "count": 1, "place_Å": "-0.20 -2.61 -2.47", "from_the_nearest_atom_with_the_most_spin_Å": 2.91, "neighbours": "7 O at 2.03 to 2.31 Å", "spin_on_each_atom": {"HSE06": 0.001, "DD-PBE0": 0.002, "r²SCAN": 0.001, "PBEsol": 0.002}, "spin_in_its_sphere_in_HSE06": {"p": 0.001}, "isotropic_a_MHz": {"HSE06": -2.51, "DD-PBE0": -2.37, "r²SCAN": -1.62, "PBEsol": -0.98}, "axial_b_MHz": {"HSE06": -1.79, "DD-PBE0": -1.81, "r²SCAN": -1.74, "PBEsol": -1.79}, "principal_values_in_HSE06_MHz": [-6.09, -0.76, -0.67], "axis_of_b_in_HSE06": "-0.22 0.56 0.80", "quadrupole_coupling_eQVzz/h_MHz": {"HSE06": -45.5, "DD-PBE0": -45.2, "r²SCAN": -43.4, "PBEsol": -42.3}, "η_in_HSE06": 0.34}], "agreement_between_methods": {"about": "Each is against HSE06. The overlap is 1 − Σ|s − s′|/Σ(|s| + |s′|) over all atoms, and is 1 where their spins are the same. The counts and the mean are over the shells above that have a principal value of 5 MHz or more in HSE06, and the mean is of the changes' sizes, in the principal value whose axis lies nearest to that of HSE06's largest. DD-PBE0 has nearly HSE06's share of exact exchange in this host, so their agreement is little test.", "DD-PBE0": {"overlap_of_the_atoms'_spins": 0.99, "shells_with_the_same_sign_of_a": "8 of 8", "same_strongest_shell": true, "mean_change_in_the_largest_principal_value_percent": 3}, "r²SCAN": {"overlap_of_the_atoms'_spins": 0.94, "shells_with_the_same_sign_of_a": "8 of 8", "same_strongest_shell": true, "mean_change_in_the_largest_principal_value_percent": 17}, "PBEsol": {"overlap_of_the_atoms'_spins": 0.87, "shells_with_the_same_sign_of_a": "8 of 8", "same_strongest_shell": true, "mean_change_in_the_largest_principal_value_percent": 21}}, "host_crystal": {"space_group": "Pc", "primitive_cell_Å": ["0.0000 5.0511 0.0000", "-0.0077 0.0000 5.0781", "5.2654 0.0000 -0.0080"], "supercell_matrix": [[-2, 1, -1], [1, -2, -1], [-1, -2, 1]], "nearest_image_Å": 12.5}, "run_times": ["a rough start in PBEsol or PBEsol+U, an HSE06 relaxation, and the couplings in HSE06 and then in the three other methods, in VASP (145 atoms): 15,624 s on 16 vCPUs (Intel Xeon)."]}